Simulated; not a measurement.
{"formula": "ScFeGe2", "space_group": "Pbam", "property": "relaxed structure and formation energy", "method": {"name": "r²SCAN", "program": "dft", "known_error": "On magnetic metals in our tests, it missed measured formation enthalpies by 0.08 eV per atom and volumes by 2% on average. Its competing phases and elements may have used any of our builds. Put on one zero, their energies agreed within 0.13 meV per atom in nine of ten, but about one magnetic run in fifty ended in another state."}, "notes": ["A learned potential took the relaxation's first steps, and DFT finished it. No distortion of lower symmetry was looked for, except any that an order of spins or orbitals brings, so the crystal may be unstable against one.", "The hull is built from a list of measured and predicted phases of these elements, in the same method. Most of those were relaxed by a learned potential and then loosely by DFT, which in a few left the potential's cell as it was.", "In our tests the cohesive energies of 22 transition metals missed by 0.4 eV per atom on average, and a compound carries its elements' errors in proportion.", "The states at the Fermi level are averaged over about 0.1 eV.", "A label such as Sc1 counts that element's sites, in the structure's order.", "The formation energy is relative to hcp Sc (ferromagnetic in r²SCAN, unlike the real metal; the moments lower that metal by about 40 meV per Sc atom), ferromagnetic bcc Fe and diamond Ge.", "Our list of phases has no other structure of this formula, so none was compared.", "r²SCAN puts the magnetic metals Cr, Fe and Co too low in energy beside many of their compounds, so one that has been made can seem unstable, most of all where that element is among its competing phases. In our tests, the formation energies of CoSb, Co₂P, Zr₂Co, HfCo₂, FeGe, FeSi and Cr₃Si lay about 0.1 to 0.2 eV per atom above measured ones, but those of Pt's alloys with Cr or Fe (CrPt₃, FePt, FePt₃ and Fe₃Pt) lay about as far below.", "r²SCAN can give a metal moments that are too large, or that the real one lacks, and can choose the wrong order."], "structure": {"cell": {"a": 9.292, "b": 10.079, "c": 8.049}, "sites": [["Sc", "4g", 0.1655, 0.18, 0], ["Sc", "8i", 0.1705, 0.4541, 0.2427], ["Fe", "4e", 0, 0, 0.2457], ["Fe", "8i", 0.0822, 0.754, 0.2492], ["Ge", "4g", 0.0407, 0.622, 0], ["Ge", "4g", 0.1327, 0.9002, 0], ["Ge", "4h", 0.0434, 0.623, 0.5], ["Ge", "4h", 0.1275, 0.9065, 0.5], ["Ge", "8i", 0.1675, 0.1825, 0.3449]], "relaxed_in": "r²SCAN", "before_relaxation": {"source": "a calculated one from the Materials Project", "space_group": "Pbam", "cell": {"a": 9.352, "b": 10.08, "c": 8.051}, "sites": [["Sc", "4g", 0.1636, 0.178, 0], ["Sc", "8i", 0.1705, 0.4524, 0.2425], ["Fe", "4e", 0, 0, 0.2454], ["Fe", "8i", 0.081, 0.7552, 0.2513], ["Ge", "4g", 0.0417, 0.6223, 0], ["Ge", "4g", 0.1309, 0.8954, 0], ["Ge", "4h", 0.0407, 0.6217, 0.5], ["Ge", "4h", 0.1249, 0.9039, 0.5], ["Ge", "8i", 0.1686, 0.182, 0.3439]]}}, "values": {"formation_energy_eV_per_atom": -0.477, "energy_above_hull_meV_per_atom": 9, "cohesive_energy_eV_per_atom": 4.59, "band_gap_eV": 0.0, "states_at_fermi_level_per_eV_per_atom": 0.44, "unenhanced_sommerfeld_coefficient_mJ_per_K2_per_mol_of_atoms": 1.03, "density_g_per_cm3": 6.5, "volume_Å3_per_atom": 15.7, "magnetic_order": "antiferromagnetic", "kind_of_order_is_decided_in_this_method": true, "net_moment_μB_per_formula_unit": 0.0, "dimensions_of_bonding": 3, "is_polar": false, "nearest_neighbours_Å": {"Fe–Ge": 2.44, "Ge–Ge": 2.5, "Sc–Ge": 2.73}, "neighbours": {"Sc1": "7 Ge at 2.77 to 2.91 Å, 6 Fe (2 at 3.09, 2 at 3.12 and 2 at 3.17 Å) and 4 Sc (2 at 3.36 and 2 at 3.38 Å)", "Sc2": "8 Ge at 2.73 to 2.97 Å, 4 Fe at 3.06 to 3.15 Å and 3 Sc (1 at 3.30, 1 at 3.36 and 1 at 3.38 Å)", "Fe1": "6 Ge (4 at 2.54 and 2 at 2.55 Å), 2 Fe at 2.59 Å and 4 Sc (2 at 3.09 and 2 at 3.10 Å) [distorted icosahedron]", "Fe2": "6 Ge at 2.44 to 2.57 Å, 1 Fe at 2.59 Å and 5 Sc at 3.06 to 3.17 Å [distorted icosahedron]", "Ge1": "2 Fe at 2.44 Å, 2 Ge at 2.57 and 2.93 Å and 6 Sc at 2.77 to 2.87 Å", "Ge2": "4 Fe (2 at 2.53 and 2 at 2.54 Å), 5 Sc at 2.73 to 2.91 Å and 1 Ge at 2.93 Å", "Ge3": "2 Fe at 2.44 Å, 6 Ge (1 at 2.61 and 5 at 2.96 to 3.04 Å) and 4 Sc (2 at 2.93 and 2 at 2.97 Å)", "Ge4": "4 Fe (2 at 2.55 and 2 at 2.57 Å), 2 Sc at 2.84 Å and 8 Ge at 2.96 to 3.21 Å", "Ge5": "1 Ge at 2.50 Å, 3 Fe (1 at 2.53, 1 at 2.54 and 1 at 2.55 Å) and 3 Sc (1 at 2.78, 1 at 2.86 and 1 at 2.87 Å)"}, "lowest_mixture_of_other_formulas": [{"formula": "ScFe6Ge6", "space_group": "P6/mmm", "share_of_atoms": 0.542, "formation_energy_eV_per_atom": -0.21, "structure_is_from": "the Materials Project"}, {"formula": "ScGe", "space_group": "Cmcm", "share_of_atoms": 0.417, "formation_energy_eV_per_atom": -0.895, "structure_is_from": "the Materials Project"}, {"formula": "Ge", "share_of_atoms": 0.042}], "energy_above_that_mixture_meV_per_atom": 9}, "notes_on_the_results": {"notes": ["The relaxed crystal is itself among the listed phases, one from the Materials Project, and the Materials Project or the COD lists a sample in its space group."]}, "run_times": {"relaxation_and_ground_state": ["The learned potential PET-OMat, first guess at the structure, which DFT may not use (48 atoms): 9 s on 4 vCPUs (Intel Xeon).", "r²SCAN single point, 70 runs: from 20 s (48 atoms, 54 k-points, light settings) to 11 min (48 atoms, 54 k-points, spin-polarised, light settings) on 16 vCPUs, summing to 2.0 h.", "r²SCAN relaxation, 3 runs (48 atoms, 54 k-points, spin-polarised): from 2.0 min (7 steps) to 3.6 min (6 steps) on 16 vCPUs (AMD EPYC), summing to 7.9 min.", "r²SCAN single point with band energies (48 atoms, 120 k-points, bands at 93 k-points, spin-polarised): 7.1 min on 16 vCPUs (AMD EPYC).", "Together these used 35 vCPU-hours."]}}